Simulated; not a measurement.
{"formula": "CeCo4B4", "space_group": "P4_2/nmc", "property": "Bader charges", "method": {"name": "r²SCAN, with Bader's analysis of the density", "program": "our DFT code", "known_error": "In our tests on over 100 crystals, our DFT code's and VASP's mean charges of an element differed by 0.01 e in the median, and by about 0.3 e at most, in perchlorates, where our DFT code's match a calculation with all the electrons."}, "notes": ["A Bader charge is not an oxidation state: in a salt it's usually smaller, and in an alloy it also counts how the atoms share the space.", "Our own script averages the atoms' charges, and gives any maximum of the density on a bond between two like atoms of a non-metal or metalloid to those atoms.", "Electrons between the atoms, as in an electride, count as an atom's unless the density has a maximum there.", "The remaining notes are on the crystal's structure and ground state.", "r²SCAN leaves the 4f electron of trivalent Ce at the Fermi level, which can make an insulator a metal. A partly filled 4f shell has several states in r²SCAN, and a calculation can end in one that is up to 0.1 eV per atom above the lowest. r²SCAN puts the magnetic metals Cr, Fe and Co too low in energy beside many of their compounds, so one that has been made can seem unstable, most of all where that element is among its competing phases.", "r²SCAN can give a metal moments that are too large, or that the real one lacks, and can choose the wrong order."], "caution": "The crystal's structure or ground state is in some doubt; see the notes after the results.", "values": {"mean_charges_e": {"Ce": 1.57, "Co": 0.06, "B": -0.45}, "mean_basin_volumes_Å3": {"Ce": 15.9, "Co": 10.1, "B": 8.2}}, "structure": {"origin_choice": 2, "cell": {"a": 5.043, "c": 6.986}, "sites": [["Ce", "2a", 0.75, 0.25, 0.75], ["Co", "8g", 0.25, 0.5042, 0.6158], ["B", "8g", 0.25, 0.0768, 0.9097]], "relaxed_in": "r²SCAN", "starting_structure": "a measured one from the Crystallography Open Database"}, "ground_state": {"method": "r²SCAN", "program": "our DFT code", "energy_above_hull_meV_per_atom": 5, "magnetic_order": "antiferromagnetic"}, "notes_on_the_results": {"notes": ["The remaining notes are on the crystal's structure and ground state.", "In its magnetic order, a distortion shifts atoms by up to 0.03 Å, which is averaged out in the structure that is given."]}, "run_times": {"this_property": ["Our DFT code, r²SCAN single point with Bader charges (36 atoms, 245 k-points, spin-polarised): 68 s on 16 vCPUs (AMD EPYC)."]}}